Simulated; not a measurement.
{"material": "Ir(111) on NiSi(111) (MnP structure)", "family": "metal films on ceramics with which they would react", "design": {"metal": "Ir(111)", "substrate": "NiSi(111)"}, "interface": "Ir(111) on NiSi(111) (MnP structure)", "metal_structure": "fcc", "model": "A clean film on a clean face, at 0 K. It is strained to a common cell with at least six of its atoms to a layer, and never to a smaller one or a multiple of that, even where the two lattices match, so it usually meets the face at many different sites. The work of adhesion is the work to part them, or twice the metal's surface energy if that is less. The contact angle follows from it by the Young–Dupré equation.", "method": "r²SCAN+rVV10 with PAW at 450 eV, in the DFT code. The learned potential PET-MAD searched for the face's reconstruction and the film's placing, and DFT relaxed the lowest that it found, with the ceramic's lower half held and the film's outer layers rigid. There is no dipole correction. Each material's crystal and surface energy, and an insulator's band edges, were calculated once beforehand, and aren't among this design's timed runs.", "check_against_measurements": {"summary": "This method failed its check. On 45 pairs that would react, changes in the work of adhesion were 1.3 J/m² from those of liquid drops, mostly read at second hand, where 0.45 was allowed and predicting none gives 0.94. Under half of the large changes had the right sign. The drops' works were divided by 0.78, for temperature. A real drop lies on the products of its reaction, while this film lies on the unreacted crystal. The angle was not scored, and the height and any barrier are unchecked.", "properties": {}}, "known_limit": "The work to part is the strained film's, while the metal's surface energy is the unstrained one. The contact angle, the cap on the work of adhesion and any interface energy therefore mix the two, and may be biased where the strain changes the film's area by over 5%, as it does in this cell. The size of that bias wasn't calculated.", "work_of_adhesion_J_per_m2": 4.41, "work_to_part_J_per_m2": 4.41, "work_to_part_before_sides_relax_J_per_m2": 5.24, "work_to_part_by_PET_MAD_J_per_m2": 3.72, "given_back_as_sides_relax_J_per_m2": {"film": 0.44, "ceramic": 0.39}, "contact_angle_degrees": 59, "metal_surface_energy_J_per_m2": 2.91, "ceramic_surface_energy_mean_of_both_faces_J_per_m2": 2.08, "first_layer_above_highest_ceramic_atom_angstrom": 1.71, "first_layer_to_nearest_ceramic_atom": {"Ir–Ni": {"least_angstrom": 2.36, "mean_angstrom": 2.64, "film_atoms": 11, "film_atoms_near_the_least": 7, "near_means_within_angstrom": 0.35}, "Ir–Si": {"least_angstrom": 2.28, "mean_angstrom": 2.44, "film_atoms": 11, "film_atoms_near_the_least": 11, "near_means_within_angstrom": 0.35}}, "in_the_top_angstrom_of_a_cell_of_the_bare_face": "3 Ni and 4 Si", "area_angstrom2": 75.8, "film_principal_strains": [0.0521, 0.0287], "angle_as_laid_between_film_shortest_in_plane_bond_and_face_shortest_repeat_degrees": 23.9, "k_mesh": [4, 3, 1], "crystals": ["NiSi is indexed in Pnma, with a = 5.106 Å, b = 3.337 Å, c = 5.549 Å, as DFT relaxed it. It started from the Crystallography Open Database's entry 2300558, which PET-MAD relaxed first."], "structure_relaxed_by_PET_MAD": {"cell_angstrom": [[4.275, 6.212, 0.0], [-7.925, 6.212, 0.0], [0.0, 0.0, 28.055]], "elements": ["Ni", "Ni", "Si", "Si", "Ni", "Ni", "Si", "Si", "Si", "Si", "Ni", "Ni", "Si", "Si", "Ni", "Ni", "Ni", "Ni", "Si", "Si", "Ni", "Ni", "Si", "Si", "Si", "Si", "Ni", "Ni", "Si", "Si", "Ni", "Ni", "Ni", "Ni", "Si", "Si", "Ni", "Ni", "Si", "Si", "Si", "Si", "Ni", "Ni", "Si", "Si", "Ni", "Ni", "Ni", "Ni", "Si", "Si", "Ni", "Ni", "Si", "Si", "Si", "Si", "Ni", "Ni", "Si", "Si", "Ni", "Ni", "Ir", "Ir", "Ir", "Ir", "Ir", "Ir", "Ir", "Ir", "Ir", "Ir", "Ir", "Ir", "Ir", "Ir", "Ir", "Ir", "Ir", "Ir", "Ir", "Ir", "Ir", "Ir", "Ir", "Ir", "Ir", "Ir", "Ir", "Ir", "Ir", "Ir", "Ir", "Ir", "Ir", "Ir", "Ir", "Ir", "Ir", "Ir", "Ir", "Ir", "Ir", "Ir", "Ir", "Ir"], "positions_angstrom": [[-5.387, 9.646, 5.5], [-3.562, 3.434, 5.5], [0.375, 2.966, 5.784], [-1.45, 9.179, 5.784], [-1.313, 4.543, 6.157], [-3.138, 10.755, 6.157], [0.251, 6.2, 6.136], [-5.849, 6.2, 6.136], [2.616, 5.547, 6.048], [-3.484, 5.547, 6.048], [-0.099, 0.843, 6.418], [-1.924, 7.055, 6.418], [-3.733, 8.477, 6.472], [-1.908, 2.265, 6.472], [-5.943, 8.16, 7.347], [0.157, 8.16, 7.347], [1.037, 4.431, 7.529], [-5.063, 4.431, 7.529], [-3.025, 10.318, 8.31], [-1.2, 4.106, 8.31], [3.174, 5.622, 8.47], [-2.926, 5.622, 8.47], [0.301, 1.17, 8.656], [-1.525, 7.382, 8.656], [-5.173, 6.4, 8.691], [0.927, 6.4, 8.691], [-3.765, 8.162, 8.837], [-1.939, 1.95, 8.837], [-5.483, 9.692, 9.061], [-3.658, 3.48, 9.061], [0.202, 3.158, 9.784], [-1.623, 9.371, 9.784], [-0.777, 5.595, 10.064], [-6.876, 5.64, 10.094], [3.054, 5.322, 10.788], [-3.02, 5.283, 10.842], [-4.727, 6.835, 10.983], [1.313, 6.837, 11.078], [-3.344, 8.658, 11.135], [-1.487, 2.358, 11.126], [1.033, 1.459, 11.12], [-0.932, 7.615, 11.07], [-5.53, 9.404, 11.369], [-3.74, 3.146, 11.365], [0.576, 4.618, 11.608], [-5.485, 4.651, 11.584], [-3.485, 10.572, 12.376], [-1.658, 4.198, 12.43], [-2.647, 6.924, 12.437], [-0.588, 0.652, 12.364], [-4.595, 6.975, 13.973], [1.353, 6.536, 13.406], [-6.476, 8.049, 13.38], [-0.447, 7.886, 13.202], [-4.99, 9.632, 13.986], [-3.22, 3.026, 14.034], [-2.419, 8.428, 14.178], [-0.782, 2.417, 13.837], [0.632, 4.338, 13.852], [-5.502, 4.039, 13.723], [-1.198, 5.862, 13.961], [-6.834, 5.838, 13.935], [3.143, 5.591, 14.223], [-3.334, 5.22, 13.947], [-2.572, 4.147, 16.087], [-2.866, 6.909, 15.962], [-5.438, 8.129, 15.948], [-0.038, 2.999, 16.029], [-0.563, 8.648, 15.868], [-3.202, 9.898, 15.86], [-5.818, 10.807, 16.112], [-0.246, 5.827, 16.046], [-5.13, 5.343, 15.915], [-3.353, 12.697, 16.085], [2.034, 7.575, 15.618], [-1.65, 2.821, 18.2], [-1.884, 5.686, 18.226], [-4.466, 6.8, 18.204], [-7.038, 7.922, 18.24], [0.355, 7.381, 18.173], [-2.21, 8.494, 18.178], [-4.729, 9.616, 18.202], [0.62, 4.539, 18.271], [0.068, 10.154, 18.195], [-2.438, 11.317, 18.182], [-5.044, 12.437, 18.192], [-0.704, 1.515, 20.342], [-0.98, 4.339, 20.342], [-3.53, 5.468, 20.342], [-6.08, 6.598, 20.342], [1.295, 6.033, 20.342], [-1.255, 7.162, 20.342], [-3.805, 8.292, 20.342], [-6.355, 9.422, 20.342], [1.02, 8.857, 20.342], [-1.53, 9.986, 20.342], [-4.08, 11.116, 20.342], [-2.588, 4.15, 22.556], [-2.863, 6.974, 22.556], [-5.413, 8.104, 22.556], [-0.038, 3.021, 22.556], [-0.588, 8.668, 22.556], [-3.138, 9.798, 22.556], [-5.688, 10.928, 22.556], [-0.313, 5.845, 22.556], [-5.138, 5.28, 22.556], [-3.413, 12.622, 22.556], [1.962, 7.539, 22.556]]}, "structure_relaxed_by_DFT": {"cell_angstrom": [[4.275, 6.212, 0.0], [-7.925, 6.212, 0.0], [0.0, 0.0, 28.055]], "elements": ["Ni", "Ni", "Si", "Si", "Ni", "Ni", "Si", "Si", "Si", "Si", "Ni", "Ni", "Si", "Si", "Ni", "Ni", "Ni", "Ni", "Si", "Si", "Ni", "Ni", "Si", "Si", "Si", "Si", "Ni", "Ni", "Si", "Si", "Ni", "Ni", "Ni", "Ni", "Si", "Si", "Ni", "Ni", "Si", "Si", "Si", "Si", "Ni", "Ni", "Si", "Si", "Ni", "Ni", "Ni", "Ni", "Si", "Si", "Ni", "Ni", "Si", "Si", "Si", "Si", "Ni", "Ni", "Si", "Si", "Ni", "Ni", "Ir", "Ir", "Ir", "Ir", "Ir", "Ir", "Ir", "Ir", "Ir", "Ir", "Ir", "Ir", "Ir", "Ir", "Ir", "Ir", "Ir", "Ir", "Ir", "Ir", "Ir", "Ir", "Ir", "Ir", "Ir", "Ir", "Ir", "Ir", "Ir", "Ir", "Ir", "Ir", "Ir", "Ir", "Ir", "Ir", "Ir", "Ir", "Ir", "Ir", "Ir", "Ir", "Ir", "Ir"], "positions_angstrom": [[-5.387, 9.646, 5.5], [-3.562, 3.434, 5.5], [0.375, 2.966, 5.784], [-1.45, 9.179, 5.784], [-1.313, 4.543, 6.157], [-3.138, 10.755, 6.157], [0.251, 6.2, 6.136], [-5.849, 6.2, 6.136], [2.616, 5.547, 6.048], [-3.484, 5.547, 6.048], [-0.099, 0.843, 6.418], [-1.924, 7.055, 6.418], [-3.733, 8.477, 6.472], [-1.908, 2.265, 6.472], [-5.943, 8.16, 7.347], [0.157, 8.16, 7.347], [1.037, 4.431, 7.529], [-5.063, 4.431, 7.529], [-3.025, 10.318, 8.31], [-1.2, 4.106, 8.31], [3.174, 5.622, 8.47], [-2.926, 5.622, 8.47], [0.301, 1.17, 8.656], [-1.525, 7.382, 8.656], [-5.173, 6.4, 8.691], [0.927, 6.4, 8.691], [-3.765, 8.162, 8.837], [-1.939, 1.95, 8.837], [-5.483, 9.692, 9.061], [-3.658, 3.48, 9.061], [0.202, 3.158, 9.784], [-1.623, 9.371, 9.784], [-0.767, 5.589, 10.052], [-6.869, 5.633, 10.08], [3.064, 5.294, 10.785], [-3.022, 5.276, 10.826], [-4.738, 6.825, 11.004], [1.321, 6.829, 11.076], [-3.329, 8.627, 11.144], [-1.483, 2.344, 11.128], [1.02, 1.45, 11.1], [-0.924, 7.601, 11.071], [-5.519, 9.382, 11.35], [-3.737, 3.14, 11.351], [0.596, 4.619, 11.592], [-5.481, 4.642, 11.559], [-3.464, 10.527, 12.38], [-1.654, 4.188, 12.409], [-2.624, 6.898, 12.424], [-0.592, 0.621, 12.34], [-4.592, 6.937, 13.937], [1.366, 6.477, 13.384], [-6.46, 8.018, 13.334], [-0.409, 7.878, 13.197], [-5.016, 9.622, 13.929], [-3.207, 3.046, 14.01], [-2.405, 8.47, 14.11], [-0.759, 2.387, 13.804], [0.64, 4.291, 13.823], [-5.451, 4.052, 13.692], [-1.164, 5.855, 13.914], [-6.838, 5.827, 13.915], [3.165, 5.547, 14.201], [-3.298, 5.224, 13.966], [-2.563, 4.163, 16.067], [-2.853, 6.925, 15.895], [-5.432, 8.133, 15.887], [-0.025, 3.013, 15.988], [-0.571, 8.684, 15.853], [-3.228, 9.926, 15.8], [-5.831, 10.822, 16.08], [-0.258, 5.824, 16.003], [-5.12, 5.347, 15.889], [-3.334, 12.718, 16.05], [2.031, 7.568, 15.545], [-1.655, 2.798, 18.14], [-1.877, 5.713, 18.164], [-4.466, 6.807, 18.149], [-7.014, 7.944, 18.18], [0.343, 7.399, 18.118], [-2.209, 8.501, 18.115], [-4.732, 9.619, 18.145], [0.606, 4.543, 18.217], [0.062, 10.154, 18.137], [-2.456, 11.32, 18.128], [-5.047, 12.429, 18.134], [-0.71, 1.518, 20.268], [-0.985, 4.342, 20.268], [-3.535, 5.471, 20.268], [-6.085, 6.601, 20.268], [1.29, 6.036, 20.268], [-1.26, 7.166, 20.268], [-3.81, 8.295, 20.268], [-6.36, 9.425, 20.268], [1.015, 8.86, 20.268], [-1.536, 9.989, 20.268], [-4.085, 11.119, 20.268], [-2.594, 4.154, 22.481], [-2.869, 6.978, 22.481], [-5.419, 8.107, 22.481], [-0.044, 3.024, 22.481], [-0.594, 8.672, 22.481], [-3.144, 9.801, 22.481], [-5.694, 10.931, 22.481], [-0.319, 5.848, 22.481], [-5.144, 5.283, 22.481], [-3.419, 12.625, 22.481], [1.956, 7.542, 22.481]]}, "notes_on_the_results": {"warnings": ["The ceramic itself would cleave for less than the work of adhesion, at 4.16 J/m².", "By PET-MAD's energies of known phases, these two would react, by 0.23 eV an atom. This is their contact before any new phase has grown."]}, "run_times": ["search of a film's placings with PET-MAD (108 atoms): 96 s on 16 vCPUs (Intel Xeon).", "r²SCAN+rVV10 relaxation of a slab, 5 runs (44 to 108 atoms): 48 to 1,095 s each on 16 vCPUs (AMD EPYC, Intel Xeon)."]}